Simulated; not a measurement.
{"formula": "Sr2PdPt3Bi4", "space_group": "P-4m2", "property": "plasma frequency and Fermi velocity", "method": {"name": "r²SCAN+rVV10", "program": "The DFT code and BoltzTraP2 26.3.1", "known_error": "In our tests on 28 metals, its plasma frequencies missed the measured ones by 13% in the median and were mostly too high, most of all in the magnets Fe and FeSn, at 1.7 and 2.6 times the measured."}, "notes": ["BoltzTraP2 interpolated the bands from 544 irreducible k-points. The sums over the Fermi surface are at 300 K, without spin–orbit coupling. The plasma frequency is Drude's, unscreened. All electrons are taken to have one mean free path λ, which isn't calculated. Correlations that make electrons heavier are left out."], "values": {"plasma_frequency_eV": 3.76, "rms_fermi_velocity_1e5_m_per_s": 5.13, "resistivity_times_mean_free_path_1e-16_ohm_m2": 20.5, "lowest_plasma_frequency_eV": 2.42, "highest_plasma_frequency_eV": 4.27, "resistivity_times_mean_free_path_along_best_axis_1e-16_ohm_m2": 16.0, "resistivity_times_mean_free_path_along_worst_axis_1e-16_ohm_m2": 46.1}, "structure": {"cell": {"a": 4.843, "c": 10.767}, "sites": [["Sr", "2g", 0, 0.5, 0.2353], ["Pd", "1a", 0, 0, 0], ["Pt", "1b", 0.5, 0.5, 0], ["Pt", "2g", 0, 0.5, 0.6271], ["Bi", "1c", 0.5, 0.5, 0.5], ["Bi", "1d", 0, 0, 0.5], ["Bi", "2g", 0, 0.5, 0.8766]], "relaxed_in": "r²SCAN+rVV10", "starting_structure": "a calculated one from the Alexandria database"}, "ground_state": {"method": "r²SCAN+rVV10", "program": "dft", "energy_above_hull_meV_per_atom": 29, "magnetic_order": "none"}, "notes_on_the_results": {"notes": ["The plasma frequency is 4.27 eV in the ab plane and 2.42 along c, with a root mean square of 3.76. On their own k-mesh, these sums have 0.52 states per eV and atom at the Fermi level.", "The resistivity times λ is 16.0 × 10⁻¹⁶ Ω m² in the ab plane and 46.1 along c, with a harmonic mean of 20.5."]}, "run_times": {"this_property": ["r²SCAN+rVV10 single point with band energies, 7 runs (10 atoms, 192 k-points): from 13 s (bands at 40 k-points) to 37 s (bands at 320 k-points) on 16 vCPUs, summing to 3.3 min.", "BoltzTraP2, band interpolation and Boltzmann transport, 4 runs (10 atoms, 5 bands): from 5 s (40 irreducible k-points) to 8 s (544 irreducible k-points) on 4 vCPUs (AMD EPYC), summing to 24 s.", "Together these used 55 vCPU-minutes."]}}